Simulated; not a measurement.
{"formula": "Nd2Fe15Co2", "space_group": "R-3m", "property": "electric field gradients and quadrupole couplings", "method": {"name": "r²SCAN", "program": "our DFT code", "known_error": "In our tests on 74 crystals, none a known magnet or with a U, 83 quadrupole couplings lay typically 10% from the measured ones, but small ones can be far off, and in four salts with nearly degenerate d orbitals Fe's Mössbauer splittings were mostly 1.6 to 3 times too large."}, "notes": ["The gradients are for atoms at rest. Vzz is the tensor's principal value of largest size. A coupling is the size of eQVzz/h, for the isotope's tabulated quadrupole moment Q (Stone, IAEA, INDC(NDS)-0833, 2021). A site's number counts its element's sites in the structure's order.", "The gradients are those of the magnetic state, whose order, uneven filling of the orbitals or slight distortion can give a site a gradient or an asymmetry that the structure's symmetry forbids. Where it makes a site's atoms differ, the largest is given. An NQR line leaves out the hyperfine field of that order, which would split it.", "In our tests on five metals of lanthanides with 4f in the core, each relaxed in both codes, our DFT code's and VASP's gradients at atoms other than the lanthanide and Pt differed by up to a quarter, and small ones and their asymmetries by more.", "Any hyperfine field from the 4f moments of Nd is left out.", "The remaining notes are on the crystal's structure and ground state.", "Nd is calculated as trivalent, with its 4f electrons held in the core, so their moment and levels are left out. Its PAW file is pslibrary's, regenerated with an added f projector that was set by agreement with VASP.", "r²SCAN puts the magnetic metals Cr, Fe and Co too low in energy beside many of their compounds, so one that has been made can seem unstable, most of all where that element is among its competing phases.", "r²SCAN can give a metal moments that are too large, or that the real one lacks, and can choose the wrong order."], "caution": "Some of these results are doubtful; see the notes after them.", "structure": {"cell": {"a": 8.582, "c": 12.562}, "sites": [["Nd", "6c", 0, 0, 0.3401], ["Fe", "9d", 0.5, 0, 0.5], ["Fe", "18f", 0.2916, 0, 0], ["Fe", "18h", 0.1637, 0.8363, 0.1749], ["Co", "6c", 0, 0, 0.0925]], "relaxed_in": "r²SCAN", "starting_structure": "a calculated one from the Materials Project"}, "values": {"sites": {"Nd": {"Vzz_1e21_V_per_m2": null}, "Fe1": {"Vzz_1e21_V_per_m2": 4.57, "asymmetry": 0.9}, "Fe2": {"Vzz_1e21_V_per_m2": 5.75, "asymmetry": 0.62}, "Fe3": {"Vzz_1e21_V_per_m2": -6.26, "asymmetry": 0.17}, "Co": {"Vzz_1e21_V_per_m2": -0.83, "asymmetry": 0.0, "Vzz_axis": "along c (towards a neighbouring Co)", "isotope": "59Co", "quadrupole_coupling_size_MHz": 8.47, "highest_NQR_line_MHz": 1.82}}}, "ground_state": {"method": "r²SCAN", "program": "our DFT code", "energy_above_hull_meV_per_atom": 110, "magnetic_order_without_4f_moments": "ferromagnetic"}, "notes_on_the_results": {"notes": ["In 10²¹ V/m², Vzz comes out as +2.89 (asymmetry 0.00) at Nd. That isn't given as a value, since the 4f electrons are frozen as a round shell, which leaves out their own gradient.", "By Löwdin's projections, Co's d orbitals hold 7.74 electrons, and dxy + dx²−y² − (dxz + dyz)/2 − dz² is −0.10, with z along the axis of Vzz. These counts move charge from anions to cations, so they compare only between sites with like neighbours, and to about 0.03 electron. A positive imbalance makes Vzz more positive, but uneven p orbitals, which aren't counted, often outweigh it.", "At Fe1, Fe2 and Fe3, a coarser mesh of k-points may change the gradient by up to a quarter, or by 0.04 × 10²¹ V/m² where it is small.", "Where the asymmetry is near 1, Vzz's sign and axis say little."]}, "run_times": {"this_property": ["Our DFT code, r²SCAN single point with electric field gradients, 2 runs (19 atoms, spin-polarised): 74 s (400 k-points) and 1.8 min (864 k-points) on 16 vCPUs (AMD EPYC).", "Our DFT code, r²SCAN single point (19 atoms, 400 k-points, spin-polarised): 79 s on 16 vCPUs (AMD EPYC).", "Together these used 70 vCPU-minutes."]}}